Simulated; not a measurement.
{"formula": "Sc3Mg2Ag4", "space_group": "P-3m1", "property": "plasma frequency and Fermi velocity", "method": {"name": "r²SCAN", "program": "The DFT code and BoltzTraP2 26.3.1", "known_error": "In our tests on 28 metals, its plasma frequencies missed the measured ones by 13% in the median and were mostly too high, most of all in the magnets Fe and FeSn, at 1.7 and 2.6 times the measured."}, "notes": ["BoltzTraP2 interpolated the bands from 2555 irreducible k-points. The sums over the Fermi surface are at 300 K, without spin–orbit coupling. The plasma frequency is Drude's, unscreened. All electrons are taken to have one mean free path λ, which isn't calculated. Correlations that make electrons heavier are left out."], "structure": {"cell": {"a": 4.781, "c": 8.912}, "sites": [["Sc", "1a", 0, 0, 0], ["Sc", "2d", "1/3", "2/3", 0.4121], ["Mg", "2d", "1/3", "2/3", 0.7786], ["Ag", "2c", 0, 0, 0.3378], ["Ag", "2d", "1/3", "2/3", 0.0929]], "relaxed_in": "r²SCAN", "starting_structure": "a calculated one from the Alexandria database"}, "values": {"plasma_frequency_eV": 3.34, "rms_fermi_velocity_1e5_m_per_s": 3.29, "resistivity_times_mean_free_path_1e-16_ohm_m2": 15.9, "lowest_plasma_frequency_eV": 3.31, "highest_plasma_frequency_eV": 3.41, "resistivity_times_mean_free_path_along_best_axis_1e-16_ohm_m2": 15.9, "resistivity_times_mean_free_path_along_worst_axis_1e-16_ohm_m2": 15.9}, "ground_state": {"method": "r²SCAN", "program": "dft", "energy_above_hull_meV_per_atom": 41, "magnetic_order": "none"}, "notes_on_the_results": {"notes": ["The plasma frequency is 3.31 eV in the ab plane and 3.41 along c, with a root mean square of 3.34. On their own k-mesh, these sums have 0.78 states per eV and atom at the Fermi level."]}, "run_times": {"this_property": ["r²SCAN single point with band energies (9 atoms, 320 k-points, bands at 54 k-points): 16 s on 4 vCPUs (AMD EPYC).", "r²SCAN single point with band energies, 9 runs (9 atoms, 320 k-points): from 10 s (bands at 348 k-points) to 34 s (bands at 1,277 k-points) on 16 vCPUs (AMD EPYC), summing to 2.6 min.", "BoltzTraP2, band interpolation and Boltzmann transport, 5 runs (9 atoms, 7 bands): from 3 s (54 irreducible k-points) to 48 s (2,555 irreducible k-points) on 4 vCPUs (AMD EPYC), summing to 66 s.", "Together these used 48 vCPU-minutes."]}}